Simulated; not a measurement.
{"formula": "Y0.375Ca0.625TiO3", "space_group": "Pnma", "property": "random alloy", "of": {"alloy": "Y1-xCaxTiO3", "x": 0.625}, "method": {"name": "r²SCAN+U (U = 1.4 eV on Ti) on a special quasirandom cell of 80 atoms, at 0 K and without the entropy of mixing; the gap is HSE06's without spin–orbit coupling, from that cell's highest filled level to its lowest empty one", "program": "The DFT code, and icet 4.0 for the arrangement", "known_error": "We have no test on such magnets, and in our tests on 44 magnetic insulators of 3d metals HSE06 missed the measured gap by 0.7 eV on average."}, "notes": ["The gap is that of one small arrangement, whose outermost levels may lie on a few atoms, so it can differ in a larger cell.", "HSE06 can hold up the moments of an open d shell, and open a false gap in a compound that is really a metal, or make a real gap far too wide.", "r²SCAN+U can choose the wrong magnetic order for an end member, or give one to a crystal that really has none.", "The distances are means over each shared site's 8 nearest atoms.", "The formation energy is relative to fcc Ca, hcp Y (ferromagnetic in r²SCAN, unlike the real metal; the moments lower that metal by about 40 meV per Y atom), Ti's fitted energy and O₂'s fitted energy."], "caution": "Some of these results are doubtful; see the notes after them.", "structure": {"cell": {"a": 5.538, "b": 7.641, "c": 5.362}, "sites": [[{"Y": 0.375, "Ca": 0.625}, "4c", 0.0556, 0.25, 0.4867], ["Ti", "4a", 0, 0, 0], ["O", "4c", 0.4715, 0.25, 0.5936], ["O", "8d", 0.2033, 0.5489, 0.7009]], "relaxed_in": "r²SCAN+U", "starting_structure": "one between the relaxed YTiO3 and CaTiO3, both begun in the structure of YTiO3, which is a measured one from the Crystallography Open Database"}, "values": {"band_gap_eV": 0.73, "mixing_energy_meV_per_atom": -2.4, "interaction_parameter_eV_per_shared_site": -0.052, "formation_energy_eV_per_atom": -3.51, "net_spin_moment_μB_per_atom": 0.07, "mean_sizes_of_spin_moments_in_atomic_spheres_μB": {"Ti": 0.27}, "density_g_per_cm3": 4.52, "volume_Å3_per_atom": 11.35, "volume_above_vegards_law_percent": 0.1, "mean_nearest_neighbour_distances_Å": {"Y–O": 2.43, "Ca–O": 2.5}}, "ground_state": {"method": "r²SCAN+U", "program": "dft", "energy_above_hull_meV_per_atom": 0}, "notes_on_the_results": {"notes": ["Those differ slightly, which adds to the error of any difference between the runs, and can by itself fail a check.", "The cell's spins were started in the ferromagnetic order that was found for YTiO3, with its ions' orbitals filled as in the end members. No other start was tried, so a lower state may exist, and a real alloy's spins may be disordered. The mixing energy is taken from each end member's own lowest state, which for CaTiO3 has no moments.", "A U can give moments to a compound with one d electron that really has none, as it does the metal SrVO₃, and VO₂, whose ions really pair. An end member here has similarly small moments, so the alloy's values may share that doubt.", "The structure is the supercell's average, in YTiO3's symmetry, and the atoms lie up to 0.13 Å from its sites. A learned potential took the relaxation's first steps, and DFT finished it."]}, "run_times": {"this_property": ["r²SCAN+U single point, 13 runs (spin-polarised): from 8 s (20 atoms, 36 k-points) to 36 s (20 atoms, 180 k-points) on 16 vCPUs, summing to 4.3 min.", "r²SCAN+U single point, 18 runs: from 7 s (20 atoms, 24 k-points, spin-polarised, light settings) to 7.1 min (40 atoms, 100 k-points, spin-polarised) on 4 vCPUs, summing to 15 min.", "r²SCAN+U search for the lowest filling of the orbitals, 2 runs (20 atoms, 18 k-points, spin-polarised, light settings): 13 to 68 s each on 4 vCPUs (Intel Xeon 6975P-C).", "r²SCAN+U relaxation (20 atoms, 90 k-points, spin-polarised, 8 steps): 5 s on one H100 GPU.", "r²SCAN+U single point with band energies, 2 runs (20 atoms, 200 k-points, spin-polarised): 33 s (bands at 15 k-points) and 73 s (bands at 72 k-points) on 4 vCPUs.", "r²SCAN+U single point with band energies (20 atoms, 200 k-points, bands at 10 k-points, spin-polarised): 16 s on 16 vCPUs (Intel Xeon).", "The learned potential PET-MAD, first guess at the structure, which DFT may not use (20 atoms): 15 s on 4 vCPUs (AMD EPYC).", "r²SCAN+U single point, 3 runs (20 atoms): from 17 s (36 k-points, spin-polarised) to 19 s (200 k-points) on 4 vCPUs (AMD EPYC), summing to 55 s.", "r²SCAN+U relaxation, 2 runs (20 atoms, 36 k-points, 5 steps): 18 to 19 s each on 4 vCPUs (AMD EPYC).", "r²SCAN+U single point with band energies, 2 runs (20 atoms, 200 k-points): 12 s (bands at 36 k-points) and 18 s (bands at 72 k-points) on 16 vCPUs (AMD EPYC).", "The learned potential PET-OMat, relaxations of the shaken end members, with the choice of their supercell (80 atoms): 62 s on 4 vCPUs (AMD EPYC).", "icet and the learned potential PET-OMat, search for a special quasirandom structure, and its relaxation to start DFT from (80 atoms): 46 s on 4 vCPUs (AMD EPYC).", "r²SCAN+U relaxation, unconverged, 3 runs (80 atoms, 3×3×3 k-mesh, spin-polarised, 6 steps): 12 to 18 min each on 16 vCPUs (AMD EPYC), summing to 41 min.", "r²SCAN+U relaxation, unconverged, 2 runs (80 atoms, 3×3×3 k-mesh, spin-polarised, 6 steps): 56 to 70 min each on 16 vCPUs (AMD EPYC).", "r²SCAN+U relaxation (80 atoms, 3×3×3 k-mesh, spin-polarised, 5 steps): 46 min on 16 vCPUs (AMD EPYC).", "r²SCAN+U single point (80 atoms, 48 k-points, spin-polarised): 42 min on 16 vCPUs (AMD EPYC).", "r²SCAN+U single point with band energies, 3 runs (80 atoms, 48 k-points, spin-polarised): from 46 min (bands at 30 k-points) to 68 min (bands at 120 k-points) on 16 vCPUs (AMD EPYC), summing to 2.9 h.", "HSE06 single point with band energies, 2 runs (80 atoms, 8 k-points, bands at 3 k-points, spin-polarised): 5.8 to 6.0 min each on 32 vCPUs (AMD EPYC).", "PBEsol+U single point, 2 runs (80 atoms, 4 k-points, spin-polarised): 20 to 24 s each on 16 vCPUs (AMD EPYC).", "PBEsol+U search for the lowest filling of the orbitals (80 atoms, 4 k-points, spin-polarised, light settings): 6.5 min on 16 vCPUs (AMD EPYC).", "Together these used 126 vCPU-hours and 5 s of an H100.", "Its runs, timed or not, include those on its pure end members."]}}